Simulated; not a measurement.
{"formula": "MgZn3", "space_group": "R-3m", "property": "surface energy and work function", "of": {"face": "(1 0 -1 1)", "terminations": ["Zn, with 2 Zn at 0.35 Å, Zn at 0.73 Å and 2 Zn at 1.10 Å beneath it as cut", "Mg, with Zn at 0.27 Å beneath it as cut"]}, "method": {"name": "r²SCAN on a slab", "program": "dft", "known_error": "In our r²SCAN tests, work functions were 0.2 eV too low on average and up to 0.7 (37 faces of 16 crystals), and five elements' mean surface energies within 21% of measurement; compounds' are untested."}, "notes": ["The surface stress is rough: in our test on one face of a metal, it went from 0.8 to 1.9 N/m with the mesh and the thickness.", "The cut breaks 36.6 Mg–Zn (2.95 to 3.33 Å), 18.3 Zn–Zn (2.53 to 2.96 Å) and 2.3 Mg–Mg (3.20 Å) bonds per nm², for the two new faces together.", "The slab's two sides differ, so its energy and stress are their means, and any pair of numbers is in the order of the terminations.", "The slab is bare and stoichiometric. A learned potential (PET-OMat) chose its cut and starting positions, from which r²SCAN relaxed it, with its middle held. A reconstruction may have been missed, and no other thickness was tried."], "caution": "The crystal's structure or ground state is in some doubt; see the notes after the results.", "structure": {"cell": {"a": 5.127, "c": 25.16}, "sites": [["Mg", "3a", 0, 0, 0], ["Mg", "6c", 0, 0, 0.1425], ["Zn", "3b", 0, 0, 0.5], ["Zn", "6c", 0, 0, 0.3336], ["Zn", "18h", 0.1648, 0.8352, 0.2491]], "relaxed_in": "r²SCAN", "starting_structure": "a calculated one from the Alexandria database", "slab": {"atoms": 36, "thickness_A": 13.1, "surface_cell": {"a": 5.13, "b": 8.89, "gamma": 106.7}}}, "values": {"mean_surface_energy_J_per_m2": 0.92, "work_function_eV": [4.45, 4.0], "mean_tensile_surface_stress_averaged_over_directions_N_per_m": 1.9, "outer_atoms_move_out_from_slab_middle_A": [{"Zn": -0.28}, {"Mg": -0.04}]}, "ground_state": {"method": "r²SCAN", "program": "dft", "energy_above_hull_meV_per_atom": 24, "magnetic_order": "none"}, "notes_on_the_results": {"notes": ["Another cut of this face gives 0.91 J/m².", "The remaining notes are on the crystal's structure and ground state.", "The crystal's relaxation began in space group C2/m with 12 atoms in the primitive cell, and ended within 0.03 Å of the higher symmetry of space group R-3m.", "Learned potentials relaxed some other structures of this formula and put them higher, and DFT didn't calculate them, so one may still be lower."]}, "run_times": {"this_property": ["The learned potential PET-OMat, first guess at the structure, which DFT may not use (12 atoms): 9 s on 4 vCPUs (Intel Xeon).", "The learned potential PET-OMat, screening and relaxations of candidate slabs, 3 runs (at most 112 atoms): from 83 s (1 face) to 8.4 min (12 faces) on 16 vCPUs (AMD EPYC), summing to 12 min.", "r²SCAN relaxation in a fixed cell, 4 runs (cell with vacuum): from 32 s (24 atoms, 64 k-points, 4 steps) to 4.1 min (72 atoms, 20 k-points, 5 steps) on 16 vCPUs (Intel Xeon), summing to 8.5 min.", "r²SCAN single point, 8 runs: from 51 s (12 atoms, 968 k-points) to 2.8 min (72 atoms, 42 k-points, cell with vacuum) on 16 vCPUs (Intel Xeon), summing to 14 min.", "Together these used 9.0 vCPU-hours.", "These runs were for 4 cuts of its faces together."]}}